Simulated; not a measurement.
{"formula": "LaPd3Pt2", "space_group": "P6/mmm", "property": "Bader charges", "method": {"name": "r²SCAN, with Bader's analysis of the density", "program": "our DFT code", "known_error": "In our tests on over 100 crystals, our DFT code's and VASP's mean charges of an element differed by 0.01 e in the median, and by about 0.3 e at most, in perchlorates, where our DFT code's match a calculation with all the electrons."}, "notes": ["A Bader charge is not an oxidation state: in a salt it's usually smaller, and in an alloy it also counts how the atoms share the space.", "Our own script averages the atoms' charges, and gives any maximum of the density on a bond between two like atoms of a non-metal or metalloid to those atoms.", "Electrons between the atoms, as in an electride, count as an atom's unless the density has a maximum there.", "The values leave out spin–orbit coupling."], "values": {"mean_charges_e": {"La": 1.75, "Pd": -0.2, "Pt": -0.58}, "mean_basin_volumes_Å3": {"La": 20.7, "Pd": 17.5, "Pt": 19.1}}, "structure": {"cell": {"a": 5.407, "c": 4.402}, "sites": [["La", "1a", 0, 0, 0], ["Pd", "3g", 0.5, 0, 0.5], ["Pt", "2c", "1/3", "2/3", 0]], "relaxed_in": "r²SCAN", "starting_structure": "a calculated one from the Alexandria database"}, "ground_state": {"method": "r²SCAN", "program": "our DFT code", "energy_above_hull_meV_per_atom": 45, "magnetic_order": "none"}, "run_times": {"this_property": ["Our DFT code, r²SCAN single point with Bader charges (6 atoms, 891 k-points): 18 s on 4 vCPUs (AMD EPYC)."]}}